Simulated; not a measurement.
{"formula": "Sn0.257Sr0.743Te", "space_group": "Fm-3m", "property": "random alloy", "of": {"alloy": "Sn1-xSrxTe", "x": 0.743}, "method": {"name": "r²SCAN+rVV10 on a special quasirandom cell of 70 atoms, at 0 K and without the entropy of mixing; the gap is HSE06's without spin–orbit coupling, self-consistent on one k-point, plus what a dense mesh adds in the end members, and with degenerate band edges averaged", "program": "The DFT code, and icet 4.0 for the arrangement", "known_error": "In our tests on seven alloys with a gap and no moments, whose interaction parameters were between 0 and 0.25 eV, those lay 0.03 eV from measured or fitted values on average, usually above."}, "notes": ["The distances are means over each shared site's 6 nearest atoms.", "Our list of phases has no other structure of this formula, so none was compared."], "structure": {"cell": {"a": 6.597}, "sites": [[{"Sn": 0.257, "Sr": 0.743}, "4a", 0, 0, 0], ["Te", "4b", 0.5, 0.5, 0.5]], "relaxed_in": "r²SCAN+rVV10", "starting_structure": "one between the relaxed SnTe and SrTe, both begun in the structure of SnTe, which is a measured one from the Crystallography Open Database"}, "values": {"band_gap_eV": null, "end_members_gaps_in_this_structure_eV": {"SnTe": 0.17, "SrTe": 2.44}, "mixing_energy_meV_per_atom": 29.2, "interaction_parameter_eV_per_shared_site": 0.305, "formation_energy_eV_per_atom": -1.559, "density_g_per_cm3": 5.16, "volume_Å3_per_atom": 35.89, "volume_above_vegards_law_percent": 0.8, "mean_nearest_neighbour_distances_Å": {"Sn–Te": 3.25, "Sr–Te": 3.32}}, "ground_state": {"method": "r²SCAN+rVV10", "program": "dft", "energy_above_hull_meV_per_atom": 29}, "notes_on_the_results": {"notes": ["Its gap in HSE06 has no value. Taken as they stand, this cell's levels give 2.31 eV, but that is 0.5 eV above the line between the end members' gaps, and so small a cell probably lacks the clusters that would narrow it.", "The structure is the supercell's average, in SnTe's symmetry, and the atoms lie up to 0.14 Å from its sites. A learned potential took the relaxation's first steps, and DFT finished it.", "The formation energy is relative to fcc Sr (ferromagnetic in r²SCAN+rVV10, unlike the real metal; the moments lower it by about 8 meV per atom), grey Sn and trigonal Te."]}, "run_times": {"this_property": ["r²SCAN+rVV10 single point, 6 runs (2 atoms): from 3 s (9×9×9 k-mesh) to 8 s (280 k-points) on 4 vCPUs, summing to 29 s.", "r²SCAN+rVV10 relaxation, 5 runs (2 atoms): from 4 s (5×5×5 k-mesh, 4 steps) to 8 s (7×7×7 k-mesh, 4 steps) on 4 vCPUs, summing to 29 s.", "r²SCAN+rVV10 relaxation (70 atoms, 2×2×2 k-mesh, 5 steps): 32 min on 16 vCPUs (Intel Xeon).", "r²SCAN+rVV10 single point with band energies, 8 runs (2 atoms): from 2 s (7×7×7 k-mesh, bands at 11 k-points) to 21 s (7×7×7 k-mesh, bands at 377 k-points) on 4 vCPUs, summing to 49 s.", "r²SCAN+rVV10 single point with band energies (70 atoms, 1 k-point, bands at 20 k-points): 14 min on 16 vCPUs (AMD EPYC).", "r²SCAN+rVV10 single point with density of states (2 atoms, 13×13×13 k-mesh): 4 s on 4 vCPUs (Intel Xeon).", "r²SCAN+rVV10+SOC single point with density of states (2 atoms, 13×13×13 k-mesh): 10 s on 16 vCPUs (Intel Xeon).", "r²SCAN+rVV10+SOC single point with band energies, 3 runs (2 atoms): from 12 s (35 k-points, bands at 4 k-points) to 14 s (13×13×13 k-mesh, bands at 9 k-points) on 4 vCPUs, summing to 38 s.", "r²SCAN+rVV10+SOC single point with band energies, 2 runs: 34 s (2 atoms, 13×13×13 k-mesh, with a search for the band edges over many further k-points) and 80 min (70 atoms, 1 k-point, bands at 2 k-points) on 16 vCPUs.", "The learned potential PET-MAD, first guess at the structure, which DFT may not use (2 atoms): 9 s on 4 vCPUs (Intel Xeon).", "The learned potential PET-MAD, relaxations of the shaken end members, with the choice of their supercell (70 atoms): 29 s on 4 vCPUs (AMD EPYC).", "HSE06 single point with band energies, 4 runs (2 atoms, bands at 4 k-points): from 12 s (5×5×5 k-mesh) to 22 s (35 k-points) on 16 vCPUs, summing to 66 s.", "icet and the learned potential PET-MAD, search for a special quasirandom structure, and its relaxation to start DFT from (70 atoms): 24 s on 4 vCPUs (AMD EPYC).", "HSE06 single point with unfolded bands (70 atoms, 1 k-point, bands at 4 k-points): 20 min on 32 vCPUs (AMD EPYC).", "Together these used 45 vCPU-hours.", "Of these, the runs added for a random alloy's supercell (methods run: r²SCAN+rVV10, a learned potential, HSE06, r²SCAN+rVV10+SOC) used 45 vCPU-hours.", "A calculation may also rest on runs that weren't added for it.", "Its runs, timed or not, include those on its pure end members."]}}